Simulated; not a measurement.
{"formula": "MgZnSe2", "space_group": "Pmc2_1", "property": "point defect", "of": {"defect": "interstitial H"}, "method": {"name": "HSE06 supercell at one k-point, with the atoms held where r²SCAN+rVV10 left them after a search in PBEsol, and corrected for its size", "program": "VASP 6.6.1, with our DFT code for the band gap and the permittivities, and pydefect 0.10.1 for the correction", "known_error": "Hydrogen's levels were 0.09 eV from measured ones on average in eight semiconductors."}, "notes": ["Charges from +1 to −1 were calculated, in a supercell of 48 atoms whose images lie 9.8 Å apart. There, at one mean-value k-point, away from Γ, VASP relaxed twelve defect structures with PBEsol, and then, with r²SCAN+rVV10, the best at each charge that the defect held. A relaxation stops, often at its first step in the second functional, once it is predicted to gain under 4 meV more in the first or 8 meV in the second, and that gain is counted. One that runs out of steps may have up to 50 meV left. The size correction (after Kumagai and Oba) uses a static permittivity of 7.6 to 8.1 by axis.", "Only its likeliest places were calculated, so a lower one may have been missed. Only the nearest neighbours are listed, so longer bonds may be left out.", "The remaining notes are on the crystal's structure and ground state.", "The gap in r²SCAN+rVV10 is typically 20 to 30% too narrow, by our tests."], "caution": "Some of these results are doubtful; see the notes after them.", "structure": {"cell": {"a": 4.081, "b": 7.11, "c": 6.685}, "sites": [["Mg", "2a", 0, 0.1706, 0], ["Zn", "2b", 0.5, 0.3363, 0.4994], ["Se", "2a", 0, 0.1738, 0.3841], ["Se", "2b", 0.5, 0.3436, 0.8662]], "relaxed_in": "r²SCAN+rVV10", "starting_structure": "a calculated one from the Alexandria database"}, "values": {"host_band_gap_eV": 3.0, "stable_charges": [1, -1], "transition_levels": [{"charges": "+1/-1", "above_valence_band_eV": 1.84, "below_conduction_band_eV": 1.16}]}, "ground_state": {"method": "r²SCAN+rVV10", "program": "our DFT code", "energy_above_hull_meV_per_atom": 27, "magnetic_order": "none"}, "notes_on_the_results": {"notes": ["VASP then ran HSE06 on four of the defect's structures and on the perfect cell, with the atoms held. Those are the states that were stable in r²SCAN or might become so, and the hybrid hasn't tested any other charge. The valence-band top is the perfect cell's highest level, moved by r²SCAN's step from its k-point to the true top, and the gap of 3.0 eV is HSE06's by our DFT code.", "As the Fermi level rises through the gap, the defect's charge goes from +1 to −1. (+1/−1) lies 1.84 eV above the valence-band top and 1.16 eV below the conduction-band bottom. It takes more than one electron at once (negative U), and there the charge 0 lies 0.66 eV higher.", "Counting from the valence-band top, the study from r²SCAN+rVV10's energies, in the same gap, has (+1/−1) at 1.73 eV.", "At a charge of +1, it has 1 Se at 1.48 Å, and one Zn atom has moved 0.8 Å away from it. At a charge of −1, it has 2 Mg at 1.89 Å.", "HSE06 often makes so wide a gap too narrow, by a few tenths of an eV or, in the widest, by over 2 eV, so levels may lie further from one edge or both than is given, and one just inside the true gap may be missed.", "Another form of this crystal is 3 meV per atom lower, so this one may be unstable to a distortion that this supercell can't hold."]}, "run_times": {"this_property": ["Our DFT code, r²SCAN single point, 2 runs (8 atoms): 7 s (54 k-points) and 10 s (192 k-points) on 4 vCPUs (AMD EPYC).", "Our DFT code, r²SCAN single point with band energies, 2 runs (8 atoms, 54 k-points): 8 s (bands at 4 k-points) and 16 s (bands at 78 k-points) on 4 vCPUs (AMD EPYC).", "Our DFT code, HSE06 single point (8 atoms, 54 k-points): 43 s on 16 vCPUs (Intel Xeon).", "Our DFT code, r²SCAN single point with band energies (8 atoms, 108 k-points, bands at 4 k-points): 7 s on 4 vCPUs (AMD EPYC).", "Our DFT code, r²SCAN DFPT Γ-point phonons, permittivity and Born charges with their ground state (8 atoms, 90 k-points, further k-points of its own for the field's response): 95 s on 16 vCPUs (Intel Xeon).", "pydefect, finite-size charge corrections, 18 runs: 2 to 3 s each on 4 vCPUs (AMD EPYC), summing to 41 s.", "Its runs, timed or not, include those on the perfect crystal, and the semilocal search for the defect's structures."]}}